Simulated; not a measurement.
{"formula": "Ti2Mn5AlB2", "space_group": "P4/mbm", "property": "Bader charges", "method": {"name": "r²SCAN, with Bader's analysis of the density", "program": "our DFT code", "known_error": "In our tests on over 100 crystals, our DFT code's and VASP's mean charges of an element differed by 0.01 e in the median, and by about 0.3 e at most, in perchlorates, where our DFT code's match a calculation with all the electrons."}, "notes": ["Sites are numbered by element in the order of the structure's list, and are given only where an element's atoms differ by 0.05 e or more.", "A Bader charge is not an oxidation state: in a salt it's usually smaller, and in an alloy it also counts how the atoms share the space.", "Our own script averages the atoms' charges, and gives any maximum of the density on a bond between two like atoms of a non-metal or metalloid to those atoms.", "Electrons between the atoms, as in an electride, count as an atom's unless the density has a maximum there.", "The remaining notes are on the crystal's structure and ground state.", "r²SCAN can give a metal moments that are too large, or that the real one lacks, and can choose the wrong order."], "caution": "The crystal's structure or ground state is in some doubt; see the notes after the results.", "values": {"mean_charges_e": {"Ti": 1.35, "Mn": -0.24, "Al": 0.77, "B": -1.14}, "charges_of_unlike_sites_e": {"Mn1": -0.01, "Mn2": -0.29}, "mean_basin_volumes_Å3": {"Ti": 10.0, "Mn": 13.2, "Al": 10.4, "B": 10.0}}, "structure": {"cell": {"a": 8.679, "c": 3.084}, "sites": [["Ti", "4g", 0.1712, 0.6712, 0], ["Mn", "2c", 0, 0.5, 0.5], ["Mn", "8j", 0.0687, 0.2203, 0.5], ["Al", "2a", 0, 0, 0], ["B", "4g", 0.3798, 0.8798, 0]], "relaxed_in": "r²SCAN", "starting_structure": "a calculated one from the Alexandria database"}, "ground_state": {"method": "r²SCAN", "program": "our DFT code", "energy_above_hull_meV_per_atom": 74, "magnetic_order": "ferrimagnetic", "kind_of_order_is_decided_in_this_method": false}, "notes_on_the_results": {"notes": ["The remaining notes are on the crystal's structure and ground state.", "The magnetic order is undecided, since the lowest states are too close to rank with confidence."]}, "run_times": {"this_property": ["Our DFT code, r²SCAN single point with Bader charges (20 atoms, 352 k-points, spin-polarised): 1.7 min on 16 vCPUs (Intel Xeon)."]}}